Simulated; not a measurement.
{"formula": "Mg2Zr3TiC2", "space_group": "P3m1", "property": "electric field gradients and quadrupole couplings", "method": {"name": "r²SCAN", "program": "dft", "known_error": "In our tests on 74 crystals, none a known magnet or with a U, 83 quadrupole couplings lay typically 10% from the measured ones, but small ones can be far off, and in four salts with nearly degenerate d orbitals Fe's Mössbauer splittings were mostly 1.6 to 3 times too large."}, "notes": ["The gradients are for atoms at rest. Vzz is the tensor's principal value of largest size. A coupling is the size of eQVzz/h, for the isotope's tabulated quadrupole moment Q (Stone, IAEA, INDC(NDS)-0833, 2021). A site's number counts its element's sites in the structure's order.", "The gradients are those of the magnetic state, whose order, uneven filling of the orbitals or slight distortion can give a site a gradient or an asymmetry that the structure's symmetry forbids. Where it makes a site's atoms differ, the largest is given. An NQR line leaves out the hyperfine field of that order, which would split it."], "caution": "The crystal's structure or ground state is in some doubt; see the notes after the results.", "structure": {"cell": {"a": 3.276, "c": 15.693}, "sites": [["Mg", "1a", 0, 0, 0], ["Mg", "1b", "1/3", "2/3", 0.4877], ["Zr", "1a", 0, 0, 0.313], ["Zr", "1a", 0, 0, 0.6632], ["Zr", "1b", "1/3", "2/3", 0.824], ["Ti", "1b", "1/3", "2/3", 0.1646], ["C", "1c", "2/3", "1/3", 0.2301], ["C", "1c", "2/3", "1/3", 0.7435]], "relaxed_in": "r²SCAN", "starting_structure": "a calculated one, made by putting other elements into a structure from the Materials Project or the Crystallography Open Database and relaxing it with the learned potential PET-OMat"}, "values": {"sites": {"Mg1": {"Vzz_1e21_V_per_m2": -1.98, "asymmetry": 0.0, "isotope": "25Mg", "quadrupole_coupling_size_MHz": 9.55, "highest_NQR_line_MHz": 2.86}, "Mg2": {"Vzz_1e21_V_per_m2": -2.14, "asymmetry": 0.0, "isotope": "25Mg", "quadrupole_coupling_size_MHz": 10.3, "highest_NQR_line_MHz": 3.09}, "Zr1": {"Vzz_1e21_V_per_m2": 5.4, "asymmetry": 0.0, "isotope": "91Zr", "quadrupole_coupling_size_MHz": 23.0, "highest_NQR_line_MHz": 6.89}, "Zr2": {"Vzz_1e21_V_per_m2": 5.26, "asymmetry": 0.0, "isotope": "91Zr", "quadrupole_coupling_size_MHz": 22.4, "highest_NQR_line_MHz": 6.71}, "Zr3": {"Vzz_1e21_V_per_m2": 5.05, "asymmetry": 0.0, "isotope": "91Zr", "quadrupole_coupling_size_MHz": 21.5, "highest_NQR_line_MHz": 6.45}, "Ti": {"Vzz_1e21_V_per_m2": 2.72, "asymmetry": 0.0, "Vzz_axis": "along c", "isotope": "49Ti", "quadrupole_coupling_size_MHz": 16.2, "highest_NQR_line_MHz": 3.48}, "C1": {"Vzz_1e21_V_per_m2": 0.24, "asymmetry": 0.0}, "C2": {"Vzz_1e21_V_per_m2": 0.28, "asymmetry": 0.0}}}, "ground_state": {"method": "r²SCAN", "program": "dft", "energy_above_hull_meV_per_atom": 59, "magnetic_order": "ferromagnetic", "kind_of_order_is_decided_in_this_method": false}, "notes_on_the_results": {"notes": ["At Mg1, Mg2, Zr1, Zr2, Zr3, C1 and C2, a coarser mesh of k-points may change the gradient by up to a quarter, or by 0.04 × 10²¹ V/m² where it is small.", "The remaining notes are on the crystal's structure and ground state.", "The magnetic order is undecided, since the lowest states are too close to rank with confidence. DFT often gives a metal weak moments that the real one lacks, so this one's may not be real."]}, "run_times": {"this_property": ["r²SCAN single point with electric field gradients, 2 runs (8 atoms, spin-polarised): 46 s (1,444 k-points) and 2.0 min (3,042 k-points) on 16 vCPUs (AMD EPYC)."]}}